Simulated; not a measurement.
{"formula": "BiBO3", "space_group": "P2_1/c", "property": "lattice thermal conductivity", "of": {"temperature_K": 600}, "method": {"name": "the phonons' Boltzmann equation with three-phonon, four-phonon and isotope scattering, and wave-like tunnelling between branches, on forces from r²SCAN", "program": "The DFT code, phono3py 4.13 and FourPhonon 1.3, with our own scripts for the force constants", "known_error": "In our test of r²SCAN near 300 K on 7 crystals with such strongly damped phonons, it was typically a factor of 1.4 from the measured value, and mostly too low."}, "notes": ["The conductivity is a mean over directions, for the perfect lattice as it is at 0 K, whether or not that survives to this temperature.", "The force constants were fitted to the forces in 70 randomly displaced supercells, with Born charges found by perturbation theory with r²SCAN.", "The strongest bonds set the cubic forces' share, which says little of a loosely held atom.", "The carriers' medians are weighted by the heat that each mode carries, and that of the free path needn't be the product of the other two. These medians follow whichever modes still carry the heat, so more scattering can raise them.", "Branches are counted from the lowest at each wavevector.", "The phonons' mesh has 315 wavevectors, and a listed mode's share of the heat is that of all its equivalent wavevectors together. The modes nearest Γ also stand for the longer waves that the mesh misses, so their shares, and those of the lowest frequencies, depend on the mesh. The four-phonon rates are sampled at random, so the lifetime and share of a mode that is scattered mostly that way can be far off.", "Tunnelling between branches is in the conductivity, and is left out of the shares of the heat and of the medians.", "The grains' walls are taken to scatter every phonon. The values by axis within one grain have the bulk crystal's tunnelling.", "An element's sites are numbered in the order in which the structure lists them.", "Wavevectors q are in the reciprocal axes of the conventional cell.", "The vibrations are calculated without spin–orbit coupling, which can shift them with such heavy atoms.", "The remaining notes are on the crystal's structure and ground state.", "With spin–orbit coupling a gap in r²SCAN is usually too narrow, so it needn't be nearer the real one than the gap without."], "caution": "Some of these results are doubtful; see the notes after them.", "structure": {"cell": {"a": 6.616, "b": 5.052, "c": 8.321, "beta": 109.25}, "sites": [["Bi", "4e", 0.2414, 0.2395, 0.1237], ["B", "4e", 0.2895, 0.7472, 0.8878], ["O", "4e", 0.1651, 0.6229, 0.4663], ["O", "4e", 0.2614, 0.0223, 0.363], ["O", "4e", 0.4296, 0.615, 0.3281]], "relaxed_in": "r²SCAN", "starting_structure": "a measured one from the Crystallography Open Database"}, "values": {"conductivity_W_per_m_K": 1.3, "conductivity_by_axis_W_per_m_K": {"a": 1.3, "b": 1.3, "c": 1.4}, "principal_conductivities_W_per_m_K": [1.0, 1.3, 1.6], "isotopically_pure_conductivity_W_per_m_K": 1.3, "conductivity_in_100_nm_grains_W_per_m_K": 1.2, "conductivity_by_axis_within_one_100_nm_grain_W_per_m_K": {"a": 1.2, "b": 1.3, "c": 1.3}, "frequency_below_which_heat_is_carried_in_100_nm_grains_cm-1": {"50%": 50, "90%": 332}, "percent_of_heat_by_the_lowest_three_branches_in_100_nm_grains": 56, "lattice_thermal_diffusivity_mm2_per_s": 0.48, "isochoric_heat_capacity_MJ_per_m3_K": 2.72, "heat_carriers": {"median_free_path_nm": 4.3, "median_speed_km_per_s": 1.9, "median_lifetime_ps": 2.4, "percent_of_heat_capacity_that_carries_half_the_heat": 1.0}, "frequency_below_which_heat_is_carried_cm-1": {"50%": 43, "90%": 319}, "percent_of_heat_by_frequency_cm-1": {"0 to 50": 56, "50 to 100": 18, "100 to 150": 6, "150 to 200": 3, "200 to 250": 2, "250 to 300": 3, "300 to 350": 4, "350 to 400": 3, "over 400": 5}, "percent_of_heat_by_branch": {"1": 18, "2": 27, "3": 16, "4": 3, "5": 4, "6": 2, "7 to 60": 30}, "modes_that_carry_the_most_heat": [{"branch": 1, "at": "q = (1/7, 0, 0)", "equivalent_wavevectors": 2, "frequency_cm-1": 15, "speed_km_per_s": 2.3, "lifetime_ps": 26, "percent_of_heat": 3.1}, {"branch": 3, "at": "q = (0, 1/9, 0)", "equivalent_wavevectors": 2, "frequency_cm-1": 31, "speed_km_per_s": 3.8, "lifetime_ps": 8.9, "percent_of_heat": 2.9}, {"branch": 2, "at": "q = (1/7, 0, −1/5)", "equivalent_wavevectors": 2, "frequency_cm-1": 29, "speed_km_per_s": 3.1, "lifetime_ps": 12, "percent_of_heat": 2.8}, {"branch": 2, "at": "q = (0, 1/9, 0)", "equivalent_wavevectors": 2, "frequency_cm-1": 23, "speed_km_per_s": 2.9, "lifetime_ps": 14, "percent_of_heat": 2.7}, {"branch": 2, "at": "q = (0, 0, 1/5)", "equivalent_wavevectors": 2, "frequency_cm-1": 25, "speed_km_per_s": 3.1, "lifetime_ps": 11, "percent_of_heat": 2.7}, {"branch": 2, "at": "q = (1/7, 0, 0)", "equivalent_wavevectors": 2, "frequency_cm-1": 17, "speed_km_per_s": 2.1, "lifetime_ps": 22, "percent_of_heat": 2.4}, {"branch": 2, "at": "q = (1/7, 1/9, 0)", "equivalent_wavevectors": 4, "frequency_cm-1": 27, "speed_km_per_s": 2.7, "lifetime_ps": 7.4, "percent_of_heat": 2.2}, {"branch": 3, "at": "q = (1/7, 0, 0)", "equivalent_wavevectors": 2, "frequency_cm-1": 30, "speed_km_per_s": 3.5, "lifetime_ps": 7.4, "percent_of_heat": 2.1}], "heat_capacity_weighted_anharmonic_linewidth_percent_of_frequency": 7.5, "cubic_forces_at_classical_thermal_displacements_percent_of_harmonic": 20, "four_phonon_percent_of_heat_carrying_phonons_scattering": 25, "tunnelling_percent_of_conductivity": 42}, "ground_state": {"method": "r²SCAN", "program": "dft", "energy_above_hull_meV_per_atom": 0, "magnetic_order": "none"}, "notes_on_the_results": {"notes": ["The direction of the lowest principal value lies 31° from the normal to b and c.", "The conductivity would be 22% higher without four-phonon scattering, and unchanged in the relaxation-time approximation.", "Our own correction for the longest sound waves, which phono3py's mesh samples poorly, gives 9% of the conductivity.", "Tunnelling isn't calculated again for the mean values without four-phonon scattering, with one isotope of each element and in grains, but is held at 0.55 W/(m K).", "By the fitted force constants, the lowest optical mode at Γ is 56 cm⁻¹, moving the atoms mostly along c, with 92% of its kinetic energy on Bi; and the lowest mode of the waves that double the cell, at q = (1/2, 0, 1/2), is 38 cm⁻¹, with 69% of its kinetic energy on Bi and 28% on O (13% on O2 and 11% on O1). Under 40 cm⁻¹ the fit can be off by tens of cm⁻¹, and can hide a weak instability.", "At 600 K its phonons are strongly damped. Heat then also shifts their frequencies, which is left out, and can change the value by a third or more.", "A separate calculation of its harmonic spectrum, by frozen waves, found no imaginary mode at its own wavevectors.", "The remaining notes are on the crystal's structure and ground state.", "Without spin–orbit coupling, a wide gap in r²SCAN of an oxide of Bi is typically within about 10% of the measured edge of absorption."]}, "run_times": {"this_property": ["Drawing of randomly displaced supercells: 2 s on 4 vCPUs (Intel Xeon).", "r²SCAN single point, 68 runs: from 7 s (100 atoms, 2 k-points) to 31 s (100 atoms, 2×2×2 k-mesh) on 16 vCPUs (AMD EPYC), summing to 14 min.", "r²SCAN single point, 6 runs (60 atoms): from 14 s (3 k-points) to 18 s (4 k-points) on 4 vCPUs (AMD EPYC), summing to 98 s.", "r²SCAN DFPT permittivity and Born charges with their ground state (20 atoms, 36 k-points, further k-points of its own for the field's response): 17 s on 16 vCPUs (AMD EPYC).", "phono3py and FourPhonon, phonon Boltzmann transport with three-phonon scattering and randomly sampled four-phonon processes, after a fit of force constants to given forces (20 atoms, 315 three-phonon q-points): 5.6 min on 16 vCPUs (Intel Xeon).", "Together these used 5.4 vCPU-hours."]}}